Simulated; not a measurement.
{"material": "A free film of monoclinic (P2₁/c) Hf0.5Zr0.5O2 with (101) faces, 8 layers of cations thick, at its crystal's own lattice, with 3 × (H2O taken up) on each face of the cell", "series": ["A free film of monoclinic (P2₁/c) Hf0.5Zr0.5O2 with (101) faces, 8 layers of cations thick, at its crystal's own lattice, with both faces ended alike. What changes is the ending.", "A free film of Hf0.5Zr0.5O2 with faces that come from the fluorite cube's {110}, 8 layers of cations thick, at its crystal's own lattice, with 3 × (H2O taken up) on each face of the cell. What changes is the phase and its face.", "A free film of a compound in the phase monoclinic (P2₁/c) with (101) faces, 8 layers of cations thick, at its crystal's own lattice, with 3 × (H2O taken up) on each face of the cell. What changes is the compound.", "A free film of monoclinic (P2₁/c) Hf0.5Zr0.5O2 with (101) faces, 8 layers of cations thick, at its crystal's own lattice, with n × (H2O taken up) on each face of the cell. What changes is the number n."], "method": "Plane-wave PAW DFT in VASP 6.6.1, with static nuclei and a 600 eV cutoff, on a neutral periodic film of Zr8Hf8O38H12 with 14 Å of vacuum and a dipole correction. It was cut from the crystal's r²SCAN+rVV10 structure (indexed on a cell of 5.107, 5.209 and 5.268 Å at 90.0°, 99.2° and 90.0°), with a face of 5.209 × 7.902 Å at 90.0°. Hf and Zr fill alternate planes, which cross the film. Energies are on a 2×1 k-mesh that is shifted off Γ. Levels are on a 2×2 one with Γ, which can miss a band's edge, and so are HSE06's energies, as differences from r²SCAN+rVV10's. One-shot HSE06 is HSE06's energy and levels on r²SCAN+rVV10's orbitals, without self-consistency. There is no vibrational energy, substrate or electrode. The learned potential PET-MAD, with an electrostatic term of ours, relaxed 2292 arrangements of a face on 4 cuts of the crystal, with the inside held, and then 112 whole films. With its steps, r²SCAN+rVV10 relaxed 8 structures, and this is the lowest that keeps the phase. The others ended +0.01, +0.07, +0.12, +0.12, +0.15, +0.16 and +0.22 eV from it. No larger cell was searched, and no other phase unless the film fell into it. Every atom was free, with no symmetry. The other functionals' values are single points on that structure and on its crystal's. By our own marks, a film keeps its phase if at most a twentieth of its middle layers' bonds break, as few are new, and as vectors they lie within 0.42 Å of the crystal's on average. A bond that moves by over 1.2 Å counts as broken.", "known_errors": ["r²SCAN+rVV10's adsorption energies of water, with no vibrations, against 10 heats measured on oxides' powders: 39% off on average (our mark is 25%), and 10 are too large in size; the changes between them are 59% off (mark 50%), and 26 of 33 go the right way. This missed our marks.", "r²SCAN+rVV10's adsorption energies of water and ammonia, with no vibrations, against 6 from thermal desorption off single faces of TiO2 and MgO: 24% off on average (our mark is 25%), and 5 are too large in size; the changes between them are 40% off (mark 50%), and 6 of 6 go the right way. This met our marks.", "r²SCAN+rVV10's surface energies with water, against 7 measured on powders: 62% off on average (our mark is 25%), and 0 are too large in size; the changes between them are 92% off (mark 50%), and 13 of 17 go the right way. This missed our marks.", "The crystals' ionisation energies in HSE06, one-shot or self-consistent, against 9 from photoemission on oxides and GaN: 7% off on average (our mark is 10%), and 3 are too large in size; the changes between them are 71% off (mark 50%), and 24 of 27 go the right way. This missed our marks.", "A search with twice the effort, from another seed, found a lower form, by over 0.02 J/m², in 3 of 34 films with an ending or moved ions that keep their phase. The largest gain was 0.09 J/m², or 8% of their mean surface energy.", "The records give the forms so found, but a film with no such start may have missed as much.", "With hydrogen on the faces, the levels depend on which of several nearly tied arrangements is lowest. In 33 of our first 94 watered films with several forms, those within 0.1 eV of each other differed by over 0.5 eV in the vacuum's step, and by up to 1.9 eV, or 30% of an ionisation energy.", "In PBEsol, Quantum ESPRESSO's energies for each area differ from VASP's by 1.1% on average, in 82 of our bare films.", "On average over the 306 of our bare Hf0.5Zr0.5O2 films that had both, one-shot HSE06 differs from self-consistent HSE06 by 0.2% in the energy for each area, +0.05 eV (+0.6%) in the ionisation energy and +0.13 eV (+2.4%) in the gap."], "thickness_at_the_crystal's_density_nm": 1.34, "r²SCAN+rVV10_phase": "Of the 84 bonds that its middle has as cut, it has broken 0, and it has made 0 new. As vectors they lie 0.13 Å from the crystal's. The coordination there is 6.7. So it keeps its phase.", "energies": {"about": "The film's energy over that of its crystal and the gases, for the area of its two faces, so it's their mean. The cell takes up 6 H2O, as free molecules at 0 K.", "surface_energy_J_per_m2": {"r²SCAN+rVV10": 0.064, "r²SCAN": -0.017, "PBEsol": -0.045, "LDA": -0.229, "one-shot HSE06": 0.034}, "the_compound's_usual_phase": "monoclinic (P2₁/c)", "the_film's_energy_over_that_phase's_crystal_and_the_gases_meV_per_cation": {"r²SCAN+rVV10": 20.5, "r²SCAN": -5.5, "PBEsol": -14.6, "LDA": -73.6, "one-shot HSE06": 10.8}, "coverage": "7.29 × (H2O taken up) per nm²", "energy_of_the_change_from_the_bare_film_eV": {"for": "each (H2O taken up)", "r²SCAN+rVV10": -1.665, "r²SCAN": -1.528, "PBEsol": -1.473, "LDA": -1.838, "one-shot HSE06": -1.366, "methods_agree_on_the_sign": "yes"}}, "r²SCAN+rVV10_stress": {"about": "The film's stress beyond its crystal's, as the mean of its two faces. It's positive where a face would shrink, and x is along the cell's first axis.", "surface_stress_N_per_m": {"xx": 0.79, "yy": -1.04, "xy": 0.01}}, "levels_eV": {"the_top's_vacuum_over_the_bottom's": {"r²SCAN+rVV10": 0.01, "r²SCAN": 0.01, "PBEsol": 0.01, "LDA": 0.01}, "about_the_edges": "Against the vacuum beside each face. The film's own edges are its last filled and first empty levels, wherever in the film they lie. The crystal's edges are those of the bulk, placed by the mean potential at the middle layers' cations, so they leave out surface states and confinement.", "the_film's_own_edges": {"r²SCAN+rVV10": {"top": {"ionisation_energy": 6.18, "electron_affinity": 1.62}, "bottom": {"ionisation_energy": 6.17, "electron_affinity": 1.62}, "gap": 4.55}, "one-shot HSE06": {"top": {"ionisation_energy": 6.91, "electron_affinity": 1.16}, "bottom": {"ionisation_energy": 6.9, "electron_affinity": 1.16}, "gap": 5.74}}, "the_crystal's_edges": {"r²SCAN+rVV10": {"top": {"ionisation_energy": 6.13, "electron_affinity": 1.87}, "bottom": {"ionisation_energy": 6.13, "electron_affinity": 1.86}, "gap": 4.27}, "one-shot HSE06": {"top": {"ionisation_energy": 6.87, "electron_affinity": 1.42}, "bottom": {"ionisation_energy": 6.86, "electron_affinity": 1.41}, "gap": 5.45}}, "change_in_the_crystal's_ionisation_energy_from_the_bare_film_as_the_faces'_mean": {"r²SCAN+rVV10": -0.1, "one-shot HSE06": -0.11, "methods_agree_on_the_sign": "yes"}}, "r²SCAN+rVV10_structure": {"about": "Coordinations are Hoppe's effective ones, with their weighted bond lengths. An anion's charge is Bader's, with its hydrogens'. A face's anions are those down to 1.2 Å under its outer layer of cations.", "space_group_within_0.05_A": "P2_1", "its_cut_leaves_two_like_faces": true, "the_crystal": {"coordination": 6.7, "bond_A": 2.134, "bader_charge_e": 2.66, "anions": ["4 O on 3 cations at 2.09 Å, -1.31 e", "4 O on 4 cations at 2.20 Å, -1.36 e"]}, "layers_of_cations_from_the_top": {"coordination": [6.2, 6.7, 6.7, 6.7, 6.7, 6.7, 6.7, 6.2], "bond_A": [2.103, 2.136, 2.131, 2.132, 2.132, 2.131, 2.136, 2.103], "bader_charge_e": [2.66, 2.68, 2.66, 2.67, 2.67, 2.66, 2.68, 2.66]}, "spacings_between_them_A": [1.594, 1.737, 1.672, 1.702, 1.672, 1.736, 1.594], "their_changes_from_the_crystal's_percent": [-5.3, 3.4, -0.6, 1.4, -0.6, 3.4, -5.2], "each_face's_anions_and_any_foreign_ones_inside": {"top": ["2 O on 3 cations at 2.09 Å, -1.30 e", "2 OH on 1 cation at 2.06 Å, -0.69 e", "2 OH on 2 cations at 2.15 Å, -0.69 e", "1 OH2 on 1 cation at 2.38 Å, +0.02 e"], "bottom": ["2 O on 3 cations at 2.09 Å, -1.30 e", "2 OH on 1 cation at 2.06 Å, -0.69 e", "2 OH on 2 cations at 2.15 Å, -0.69 e", "1 OH2 on 1 cation at 2.37 Å, +0.02 e"]}, "cell_A": [[5.209, 0.0, 0.0], [0.0, 7.902, 0.0], [0.0, 0.0, 31.3]], "fractional_positions": {"H": "0.9756 0.7314 0.7766; 0.0039 0.2032 0.7642; 0.8521 0.8992 0.7589; 0.3457 0.5646 0.7403; 0.7052 0.3862 0.7212; 0.2587 0.3581 0.7063; 0.7584 0.5731 0.2937; 0.2046 0.5451 0.2788; 0.8453 0.3663 0.2596; 0.3507 0.0320 0.2412; 0.5030 0.7284 0.2357; 0.4740 0.1997 0.2234", "O": "0.8461 0.7748 0.7575; 0.9210 0.1289 0.7442; 0.1741 0.5219 0.7358; 0.6905 0.4748 0.7001; 0.2487 0.8576 0.6939; 0.2982 0.2724 0.6835; 0.7594 0.8816 0.6775; 0.8003 0.2088 0.6438; 0.2454 0.5970 0.6431; 0.7554 0.6139 0.6287; 0.2040 0.0230 0.6241; 0.2587 0.3441 0.5896; 0.6879 0.9550 0.5889; 0.7436 0.3663 0.5735; 0.3210 0.7463 0.5723; 0.8207 0.6991 0.5364; 0.2448 0.0821 0.5340; 0.1671 0.4832 0.5188; 0.7568 0.1078 0.5183; 0.2568 0.8226 0.4816; 0.6669 0.4472 0.4812; 0.7447 0.8484 0.4659; 0.3204 0.2315 0.4636; 0.8210 0.1846 0.4276; 0.2433 0.5643 0.4265; 0.1877 0.9756 0.4111; 0.7582 0.5864 0.4103; 0.7040 0.9076 0.3759; 0.2550 0.3171 0.3713; 0.7449 0.3340 0.3569; 0.2999 0.7221 0.3562; 0.2593 0.0497 0.3225; 0.7977 0.6586 0.3165; 0.7482 0.0734 0.3061; 0.1900 0.4564 0.2999; 0.6737 0.4090 0.2642; 0.4201 0.8023 0.2558; 0.3447 0.1564 0.2426", "Zr": "0.9746 0.6652 0.6901; 0.4635 0.8308 0.6349; 0.9578 0.1372 0.5813; 0.4585 0.3125 0.5254; 0.9582 0.6178 0.4746; 0.4578 0.7933 0.4186; 0.9630 0.1003 0.3651; 0.4742 0.2661 0.3098", "Hf": "0.0319 0.0711 0.6838; 0.5378 0.3924 0.6372; 0.0407 0.5704 0.5799; 0.5429 0.8771 0.5289; 0.0431 0.0532 0.4710; 0.5402 0.3602 0.4201; 0.0374 0.5386 0.3627; 0.5314 0.8601 0.3161"}}, "notes_on_the_results": {"doubts": ["The bare film that its change counts from lies on another cut of the crystal, so that change includes rearranging the film from one cut to the other."]}, "run_times": ["a crystal's r²SCAN+rVV10 relaxation in VASP, with steps from PET-MAD, 5 runs (12 to 24 atoms): 246 to 776 s each on 16 vCPUs (AMD EPYC, Intel Xeon).", "a search of the faces with the learned potential PET-MAD, 10 runs (48 to 66 atoms): 401 to 1,187 s each on 16 vCPUs (AMD EPYC, Intel Xeon).", "a film's r²SCAN+rVV10 relaxation in VASP, with steps from PET-MAD, 10 runs (48 to 66 atoms): 333 to 1,412 s each on 16 vCPUs (AMD EPYC, Intel Xeon).", "relaxations with the learned potential PET-MAD, 4 runs (48 to 66 atoms): 41 to 56 s each on 8 vCPUs (AMD EPYC, Intel Xeon).", "a film's single points in VASP, in r²SCAN+rVV10, r²SCAN, PBEsol and the LDA, with Bader's charges by critic2, 2 runs (48 to 66 atoms): 466 to 784 s each on 16 vCPUs (Intel Xeon).", "a film's one-shot HSE06 single point in VASP, after one in r²SCAN+rVV10, 2 runs (48 to 66 atoms): 769 to 1,070 s each on 16 vCPUs (AMD EPYC, Intel Xeon).", "a crystal's single points in VASP, in r²SCAN+rVV10, r²SCAN, PBEsol and the LDA, with Bader's charges by critic2 (12 atoms): 245 s on 8 vCPUs (AMD EPYC).", "a crystal's one-shot HSE06 single point in VASP, after one in r²SCAN+rVV10, 2 runs (12 atoms): 210 to 292 s each on 8 vCPUs (AMD EPYC).", "a crystal's single points in VASP, in r²SCAN+rVV10, r²SCAN, PBEsol and the LDA, with Bader's charges by critic2 (12 atoms): 322 s on 16 vCPUs (AMD EPYC).", "a film's HSE06 single point in VASP, after one in r²SCAN+rVV10 (48 atoms): 5,443 s on 32 vCPUs (AMD EPYC).", "a crystal's HSE06 single point in VASP, after one in r²SCAN+rVV10 (12 atoms): 929 s on 32 vCPUs (Intel Xeon).", "a molecule's r²SCAN+rVV10 relaxation in VASP, and its single points in the other functionals (3 atoms): 457 s on 16 vCPUs (AMD EPYC)."]}